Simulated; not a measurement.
{"formula": "La2AgAl", "space_group": "P4/mmm", "property": "relaxed structure and formation energy", "method": {"name": "r²SCAN", "program": "dft", "known_error": "On alloys and other crystals with few anions or none in our tests, it missed measured formation enthalpies by 0.05 eV per atom and volumes by 1.5% on average. Its competing phases and elements may have used any of our builds. Put on one zero, their energies agreed within 0.13 meV per atom in nine of ten, but about one magnetic run in fifty ended in another state."}, "notes": ["A learned potential took the relaxation's first steps, and DFT finished it. No distortion of lower symmetry was looked for, except any that an order of spins or orbitals brings, so the crystal may be unstable against one.", "The hull is built from a list of measured and predicted phases of these elements, in the same method. Most of those were relaxed by a learned potential and then loosely by DFT, which in a few left the potential's cell as it was.", "In our tests the cohesive energies of 22 transition metals missed by 0.4 eV per atom on average, and a compound carries its elements' errors in proportion.", "The states at the Fermi level are averaged over about 0.1 eV.", "The formation energy is relative to double hcp La, fcc Ag and fcc Al."], "caution": "Some of these results are doubtful; see the notes after them.", "values": {"formation_energy_eV_per_atom": -0.334, "energy_above_hull_meV_per_atom": 34, "cohesive_energy_eV_per_atom": 3.91, "band_gap_eV": 0.0, "states_at_fermi_level_per_eV_per_atom": 0.81, "unenhanced_sommerfeld_coefficient_mJ_per_K2_per_mol_of_atoms": 1.9, "density_g_per_cm3": 6.2, "volume_Å3_per_atom": 27.64, "magnetic_order": "none", "list_of_orders": [{"order": "parallel spins", "energy_meV_per_magnetic_atom": -1.4}, {"order": "no moments", "energy_meV_per_magnetic_atom": 0}], "dimensions_of_bonding": 3, "is_polar": false, "nearest_neighbours_Å": {"La–Al": 3.29, "La–Ag": 3.32}, "neighbours": {"La": "4 Al at 3.29 Å, 4 Ag at 3.32 Å and 6 La (4 at 3.72, 1 at 3.94 and 1 at 4.05 Å)", "Ag": "8 La at 3.32 Å and 4 Ag at 3.72 Å", "Al": "8 La at 3.29 Å"}, "shortest_distances_of_other_pairs_Å": {"Al–Al": 3.72, "Ag–Al": 4.0}, "lowest_mixture_of_other_formulas": [{"formula": "LaAl", "space_group": "Cmcm", "share_of_atoms": 0.5, "formation_energy_eV_per_atom": -0.466, "structure_is_from": "the Materials Project"}, {"formula": "LaAg", "space_group": "Pnma", "share_of_atoms": 0.5, "formation_energy_eV_per_atom": -0.268, "structure_is_by_analogy": true}], "energy_above_that_mixture_meV_per_atom": 34}, "structure": {"cell": {"a": 3.72, "c": 7.992}, "sites": [["La", "2g", 0, 0, 0.2534], ["Ag", "1c", 0.5, 0.5, 0], ["Al", "1d", 0.5, 0.5, 0.5]], "relaxed_in": "r²SCAN", "before_relaxation": {"source": "a calculated one from the Alexandria database", "space_group": "P4/mmm", "cell": {"a": 3.738, "c": 7.93}, "sites": [["La", "2g", 0, 0, 0.2558], ["Ag", "1c", 0.5, 0.5, 0], ["Al", "1d", 0.5, 0.5, 0.5]]}}, "notes_on_the_results": {"notes": ["Learned potentials relaxed some other structures of this formula and put them higher, and DFT didn't calculate them, so one may still be lower. The nearest is in space group Fm-3m, and is estimated to lie about 30 meV per atom higher.", "The relaxed crystal is itself among the listed phases, one from Alexandria.", "This is the lowest state found from eight collinear starts. The list's distances and energies, per La, are from rougher runs with fewer k-points, on the structure relaxed from parallel spins. The differences below zero are too small for those runs to tell, and the lowest had no final run."]}, "run_times": {"relaxation_and_ground_state": ["The learned potential PET-MAD, first guess at the structure, which DFT may not use (4 atoms): 14 s on 4 vCPUs (AMD EPYC).", "r²SCAN single point, 12 runs: from 6 s (4 atoms, 294 k-points, light settings) to 57 s (8 atoms, 150 k-points, spin-polarised, light settings) on 4 vCPUs (AMD EPYC), summing to 3.0 min.", "r²SCAN relaxation (4 atoms, 384 k-points, 5 steps): 13 s on 4 vCPUs (AMD EPYC).", "r²SCAN relaxation (4 atoms, 1,960 k-points, 5 steps): 11 s on 16 vCPUs (AMD EPYC).", "r²SCAN single point with band energies (4 atoms, 384 k-points, bands at 205 k-points): 11 s on 4 vCPUs (AMD EPYC).", "Together these used 17 vCPU-minutes."]}}